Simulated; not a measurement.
{"title": "SiH₂Cl₂(g) → SiHCl₂* + H*, at two neighbouring top atoms (bare C and bare C) on otherwise H-covered 4H-SiC(000-1)", "sort": "dissociative adsorption", "process": "epitaxy on 4H-SiC from the vapour, or its doping, pretreatment or contamination", "equation": "SiH₂Cl₂(g) → SiHCl₂* + H*", "surface": "H-covered 4H-SiC(000-1): the face that ends in C. Each dangling bond bears H, except at the reacting site. The site is two neighbouring top atoms (C and C), which are bare. What it costs to uncover a site isn't counted. In the equation, * marks a group on the surface.", "molecules": ["dichlorosilane"], "series": [{"series": "dissociative adsorption, as the reaction changes (crystal: 4H-SiC; face: (000-1); cover of the other sites: H; at two neighbouring top atoms (bare C and bare C))", "what_changes": "the reaction", "here": "SiH₂Cl₂(g) → SiHCl₂* + H*"}, {"series": "dissociative adsorption, as the face changes (reaction: SiH₂Cl₂(g) → SiHCl₂* + H*; crystal: 4H-SiC; cover of the other sites: H)", "what_changes": "the face", "here": "(000-1), at two neighbouring top atoms (bare C and bare C)"}], "method": {"slab": "The slab has 8 atomic layers, and was built at the bulk's r²SCAN+rVV10 lattice constants. Its lowest two layers are held, as is the underside's ending of H. The top's reconstruction and cover were chosen, and weren't tested against others. For this record DFT relaxed all but the 36 held atoms of the slab's 118 (Si₄₈C₄₈H₂₂), in a periodic cell of 10.65 by 10.65 Å at 120° (0.98 nm²) that is 27.5 Å high.", "dft": "Plane-wave PAW DFT in our DFT code, with a cutoff of 510 eV (around which the plane waves fade out), a 2×2 mesh of k-points shifted from Γ by 0.5 and 0.5 of a step, Gaussian smearing of 0.02 eV and a dipole correction. Each gas is one molecule in a box, at the same cutoff. Structures were converged on r²SCAN+rVV10's own forces, to 0.03 eV/Å unless a doubt says otherwise, by our optimiser, in which a learned potential only chooses the next point. Each energy is then a single point with a search for lower electronic states, magnetic ones included. The values in HSE06-D3(BJ), rev-vdW-DF2 and RPBE are such single points on r²SCAN+rVV10's structures, and not those methods' own minima or saddles. RPBE has no dispersion term, so can put a state that dispersion binds, as it does a large adsorbed molecule, far too high.", "search": "Paths were searched with the potential PET-MAD (PET-MAD-S 1.6, learned from r²SCAN without spin), with D3(BJ) added. From 2 choices of reacting atoms it relaxed 101 poses with the bonds half made, tried to climb from 7 of them to saddles, and drove the bonds from 10 other starts, and found 10 paths, repeats included. 2 of the lowest paths were then tried in DFT. The record gives one that runs downhill from the gas if there is one, and otherwise the lowest, preferring those without side reactions. Each saddle has a negative curvature in DFT, and was followed down on both sides. A lower path, or another reaction altogether, may exist. Any barrier between the gas and the path's start wasn't searched for in DFT.", "zero_point_terms": "They are harmonic, from the vibrations of 12 atoms at and around the reacting bonds, with all the others held. Each is for r²SCAN+rVV10's own states, and needn't suit a method whose value is between others.", "warnings": "The optimiser's points go through the program's interface for dynamics, which can warn of a trajectory's energy whenever the search jumps to an unrelated structure. A real change of electronic state at a given structure shows against its single point, and is then listed as a doubt."}, "known_errors": ["This sort of step missed our check against measurements. Against 3 measured activation energies of hydrides' and HCl's sticking on Si(001) and Ge(001), with zero-point terms added and the lowest of our mechanisms for each, r²SCAN+rVV10 was off by 0.33 eV on average (98% of their mean size), and too low in each. On the same structures the error was 0.26 eV (77%) in HSE06-D3(BJ), 0.21 eV (62%) in rev-vdW-DF2, 0.19 eV (57%) in RPBE. An apparent activation energy of sticking is only a rough measure of the saddle's energy from the gas.", "In 94 random steps of this kind, a second search with two to four times the tries found a path more than 0.1 eV lower, or one with no barrier, in 6, where barriers averaged 1.0 eV. Six slower ones hadn't ended, and neither search can find a mechanism that wasn't among its routes.", "On our structures, mostly of non-metals, VASP's single points repeated 133 of r²SCAN+rVV10's barriers to 0.008 eV on average (1% of their mean size), and 159 reaction energies to 0.012 eV (1%). A finer k-mesh moved such values by under 0.01 eV on average (under 1%), and by 0.17 eV at most.", "Energies are electronic ones, extrapolated to no smearing, with no zero-point, thermal or entropy terms and no spin–orbit coupling. They hold for this slab and coverage, and the slab's size wasn't varied for this case."], "doubts": ["Some of these results are doubtful; see the notes after them."], "reacting_bonds": {"site_and_mechanism": "SiHCl₂ goes to a surface C atom and H to the other", "bonds_to_form": ["Si119–C6", "H122–C1"], "bonds_to_break": ["Si119–H122"]}, "outcome": "One saddle was found on the path.", "values": [{"quantity": "barrier", "definition": "The energy of the saddle less that of the path's start.", "eV": {"r²SCAN+rVV10": 0.16, "HSE06-D3(BJ)": 0.12, "rev-vdW-DF2": 0.08, "RPBE": 0.08}, "agreement": "The slab's 3 methods with dispersion span 0.08 eV, or 50% of r²SCAN+rVV10's value.", "zero_point_term_to_add_eV": {"r²SCAN+rVV10": -0.1}}, {"quantity": "saddle's energy from the gas", "definition": "The energy of the saddle less that of the reactants apart. It's negative where the saddle lies below the gas's level.", "eV": {"r²SCAN+rVV10": -0.22, "HSE06-D3(BJ)": -0.43, "rev-vdW-DF2": -0.31, "RPBE": 0.25}, "agreement": "The slab's 3 methods with dispersion agree on the sign, and span 0.21 eV, or 95% of r²SCAN+rVV10's value. RPBE, without dispersion, has the opposite sign to r²SCAN+rVV10.", "zero_point_term_to_add_eV": {"r²SCAN+rVV10": -0.09}}, {"quantity": "reverse barrier", "definition": "The energy of the saddle less that of the path's end.", "eV": {"r²SCAN+rVV10": 4.24, "HSE06-D3(BJ)": 4.5, "rev-vdW-DF2": 4.21, "RPBE": 3.74}, "agreement": "The slab's 3 methods with dispersion span 0.29 eV, or 7% of r²SCAN+rVV10's value.", "zero_point_term_to_add_eV": {"r²SCAN+rVV10": -0.22}}, {"quantity": "largest rise", "definition": "Each method's own largest rise from one state to a later one, between the reactants and the products, among the states that it calculated. In r²SCAN+rVV10 it's from the path's start to the saddle.", "eV": {"r²SCAN+rVV10": 0.16, "HSE06-D3(BJ)": 0.12, "rev-vdW-DF2": 0.08, "RPBE": 0.25}, "agreement": "The slab's 3 methods with dispersion span 0.08 eV, or 50% of r²SCAN+rVV10's value.", "zero_point_term_to_add_eV": {"r²SCAN+rVV10": -0.1}}, {"quantity": "adsorption energy", "definition": "The energy of the path's start less that of the reactants apart. It's negative where the gas binds, before it reacts. Only places near the reacting sites were searched.", "eV": {"r²SCAN+rVV10": -0.38, "HSE06-D3(BJ)": -0.55, "rev-vdW-DF2": -0.38, "RPBE": 0.17}, "agreement": "The slab's 3 methods with dispersion agree on the sign, and span 0.17 eV, or 45% of r²SCAN+rVV10's value. RPBE, without dispersion, has the opposite sign to r²SCAN+rVV10.", "zero_point_term_to_add_eV": {"r²SCAN+rVV10": 0.01}}, {"quantity": "reaction energy", "definition": "The energy of the path's end less that of the reactants apart. It's negative where the step releases energy. The product is the minimum in which this path ends, and may not be the lowest.", "eV": {"r²SCAN+rVV10": -4.46, "HSE06-D3(BJ)": -4.93, "rev-vdW-DF2": -4.52, "RPBE": -3.49}, "agreement": "The slab's 3 methods with dispersion agree on the sign, and span 0.47 eV, or 11% of r²SCAN+rVV10's value. RPBE, without dispersion, has the same sign as r²SCAN+rVV10.", "zero_point_term_to_add_eV": {"r²SCAN+rVV10": 0.13}}], "rate_constants": {"about": "log₁₀ of rates in s⁻¹ over one saddle at one site, by harmonic transition-state theory. Each takes its method's energies, and r²SCAN+rVV10's quantum vibrations of the atoms that the zero-point terms cover, with those under 50 cm⁻¹ raised to that. The spread is that of the methods with dispersion. It isn't the whole error, since tunnelling, other paths, anharmonic motion and the other atoms' entropy are left out. None is given where a barrier is too low for the theory, or from a molecule that the method binds by under 3kT. They haven't been checked against measurements, and aren't rates of growth or etching.", "tables": [{"of": "From the gas over the saddle. It's for a free site and an ideal gas at 1 Torr, and holds while adsorbed molecules mostly desorb again. None is given where they would mostly fill the site.", "rates": [{"celsius": 1100, "log10_per_second": {"r²SCAN+rVV10": 3.5, "HSE06-D3(BJ)": 4.2, "rev-vdW-DF2": 3.8, "RPBE": 1.7}, "spread_in_decades": 0.7}, {"celsius": 1350, "log10_per_second": {"r²SCAN+rVV10": 3.5, "HSE06-D3(BJ)": 4.1, "rev-vdW-DF2": 3.7, "RPBE": 2.0}, "spread_in_decades": 0.6}, {"celsius": 1600, "log10_per_second": {"r²SCAN+rVV10": 3.5, "HSE06-D3(BJ)": 4.1, "rev-vdW-DF2": 3.7, "RPBE": 2.2}, "spread_in_decades": 0.6}]}, {"of": "From the path's start over the saddle. The molecule can desorb instead, so this doesn't rank gases by how readily they react.", "rates": [{"celsius": 1100, "log10_per_second": {"r²SCAN+rVV10": 12.5, "HSE06-D3(BJ)": null, "rev-vdW-DF2": null, "RPBE": null}}]}, {"of": "Backwards from the path's end over the saddle.", "rates": [{"celsius": 1100, "log10_per_second": {"r²SCAN+rVV10": 0.0, "HSE06-D3(BJ)": -0.9, "rev-vdW-DF2": 0.2, "RPBE": 1.9}, "spread_in_decades": 1.1}, {"celsius": 1350, "log10_per_second": {"r²SCAN+rVV10": 2.4, "HSE06-D3(BJ)": 1.6, "rev-vdW-DF2": 2.5, "RPBE": 4.0}, "spread_in_decades": 0.9}, {"celsius": 1600, "log10_per_second": {"r²SCAN+rVV10": 4.1, "HSE06-D3(BJ)": 3.4, "rev-vdW-DF2": 4.2, "RPBE": 5.5}, "spread_in_decades": 0.8}]}]}, "notes": ["Where two minima follow each other on the path, the saddle between them wasn't located. They can differ in conformation or in bonding.", "In the potential, 5 of the 10 paths that were found reached the product with no saddle.", "rev-vdW-DF2's values are less sure, since the program warned of the saddle (changed order).", "RPBE's values are less sure, since the program warned of the saddle (changed order)."], "states": {"about": "All of these are r²SCAN+rVV10's, unless a key names another method. An atom's number is its place in the cell, and a bonded neighbour is any atom within about 1.3 times the sum of the covalent radii, which at a saddle can be a mere contact. Energies count from the surface before the step, with any arriving gas far away. An imaginary wavenumber is from DFT's curvature along a direction that the optimiser's model gave, so its size is a lower limit. Stiff vibrations are the harmonic ones above 1300 cm⁻¹, of the atoms around the reacting bonds alone. Atoms' moments are Hirshfeld's. A slab's gap and edges are those of the whole thin slab at its k-points, surface states and underside included, so they aren't the material's own. Those points omit Γ, so they can overstate even the slab's gap, and serve only to compare states. Where a molecule has no bound empty level, its LUMO is a state of its box. The dipole is the whole cell's, and is positive where its positive end is on top.", "in_order": [{"state": "the surface before the step", "is": "a minimum", "bonded_neighbours_Å": {"C1": "Si16 1.84, Si23 1.84, Si13 1.84", "C6": "Si16 1.84, Si20 1.84, Si17 1.84"}, "bader_charges_e": {"C1": -2.32, "C6": -2.32}, "moments_muB": {"cell": 2.0, "C1": 0.59, "C6": 0.59, "Si16": 0.11}, "gap_eV": {"r²SCAN+rVV10": 1.25, "HSE06-D3(BJ)": 1.88}, "band_edges_from_the_vacuum_eV": {"r²SCAN+rVV10": {"highest_filled": -4.38, "lowest_empty": -3.13}, "HSE06-D3(BJ)": {"highest_filled": -4.73, "lowest_empty": -2.85}}, "dipole_e_Å": 1.0}, {"state": "the arriving gas", "is": "a molecule of SiH₂Cl₂", "lengths_Å": {"Si119–H122": 1.47}, "stiff_vibrations_per_cm": [2268, 2280], "bonded_neighbours_Å": {"Si119": "H122 1.47, H123 1.47, Cl120 2.04, Cl121 2.04", "H122": "Si119 1.47"}, "bader_charges_e": {"Si119": 2.91, "H122": -0.68}, "homo_lumo_gap_eV": {"r²SCAN+rVV10": 7.38, "HSE06-D3(BJ)": 8.03}}, {"state": "the path's start", "is": "a minimum", "energy_eV": -0.38, "lengths_Å": {"Si119–C6": 3.31, "H122–C1": 2.66, "Si119–H122": 1.47}, "stiff_vibrations_per_cm": [2247, 2281], "bonded_neighbours_Å": {"C1": "Si16 1.84, Si23 1.84, Si13 1.84", "C6": "Si16 1.84, Si20 1.84, Si17 1.84", "Si119": "H123 1.47, H122 1.47, Cl121 2.05, Cl120 2.05", "H122": "Si119 1.47"}, "bader_charges_e": {"C1": -2.31, "C6": -2.32, "Si119": 2.89, "H122": -0.67, "sum over the atoms from the gas": -0.03}, "moments_muB": {"cell": 2.0, "C1": 0.58, "C6": 0.56}, "gap_eV": {"r²SCAN+rVV10": 1.13, "HSE06-D3(BJ)": 1.77}, "dipole_e_Å": 0.71}, {"state": "intermediate 1", "is": "a minimum", "energy_eV": -0.37, "lengths_Å": {"Si119–C6": 4.26, "H122–C1": 3.02, "Si119–H122": 1.47}}, {"state": "the saddle", "is": "a saddle", "energy_eV": -0.22, "lengths_Å": {"Si119–C6": 4.47, "H122–C1": 1.62, "Si119–H122": 1.59}, "angles_deg": {"H122–Si119–C6": 43, "Si119–H122–C1": 179}, "imaginary_wavenumber_per_cm": 465, "stiff_vibrations_per_cm": [2219], "bonded_neighbours_Å": {"C1": "Si16 1.85, Si13 1.85, Si23 1.85", "C6": "Si16 1.84, Si17 1.84, Si20 1.84", "Si119": "H123 1.48, H122 1.59, Cl121 2.06, Cl120 2.06", "H122": "Si119 1.59"}, "bader_charges_e": {"C1": -2.29, "C6": -2.32, "Si119": 2.7, "H122": -0.47, "sum over the atoms from the gas": 0.0}, "moments_muB": {"cell": 2.0, "C6": 0.59, "C1": 0.44, "Si119": 0.17}, "gap_eV": {"r²SCAN+rVV10": 1.26, "HSE06-D3(BJ)": 1.89}, "dipole_e_Å": 0.79}, {"state": "the path's end", "is": "a minimum", "energy_eV": -4.46, "lengths_Å": {"Si119–C6": 1.84, "H122–C1": 1.1, "Si119–H122": 3.36}, "stiff_vibrations_per_cm": [2252, 3018], "bonded_neighbours_Å": {"C1": "H122 1.10, Si16 1.87, Si23 1.87, Si13 1.87", "C6": "Si119 1.84, Si16 1.91, Si17 1.92, Si20 1.92", "Si119": "H123 1.47, C6 1.84, Cl120 2.08, Cl121 2.08", "H122": "C1 1.10"}, "bader_charges_e": {"C1": -2.21, "C6": -2.86, "Si119": 2.9, "H122": 0.03, "sum over the atoms from the gas": 0.67}, "gap_eV": {"r²SCAN+rVV10": 3.23, "HSE06-D3(BJ)": 3.81}, "dipole_e_Å": 0.66}]}, "structures": {"about": "Positions in Å of the reacting groups and the atoms that hold them, with the vacuum along +z. The slab is periodic in its plane, so two bonded atoms may be printed a cell apart. The minima and saddles are r²SCAN+rVV10's.", "the path's start": "C1 3.55 0.00 15.49; C6 3.55 3.08 15.50; Si13 1.76 0.00 15.05; Si16 4.45 1.54 15.05; Si17 1.76 3.08 15.06; Si20 4.45 4.63 15.06; Si23 4.45 -1.55 15.05; Si119 3.20 2.38 18.71; Cl120 2.50 1.70 20.52; Cl121 4.97 3.36 19.01; H122 3.43 1.20 17.85; H123 2.21 3.33 18.19", "the saddle": "C1 3.55 0.00 15.53; C6 3.55 3.08 15.49; Si13 1.76 0.00 15.04; Si16 4.45 1.54 15.05; Si17 1.76 3.07 15.05; Si20 4.45 4.63 15.06; Si23 4.45 -1.55 15.05; Si119 3.55 0.00 18.73; Cl120 2.52 -1.66 19.38; Cl121 5.50 -0.12 19.37; H122 3.54 0.01 17.15; H123 2.94 1.18 19.38", "the path's end": "C1 3.55 -0.01 15.64; C6 3.55 3.07 15.76; Si13 1.77 0.00 15.04; Si16 4.44 1.53 15.08; Si17 1.76 3.07 15.07; Si20 4.45 4.62 15.06; Si23 4.44 -1.54 15.04; Si119 3.48 3.21 17.60; Cl120 2.47 1.71 18.61; Cl121 5.29 3.24 18.60; H122 3.54 -0.03 16.74; H123 2.81 4.45 18.05"}, "notes_on_the_results": {"doubts": ["The total spin changes between the saddle and the path's end. The crossing between the spin states wasn't calculated, and may lie higher or slow the step."]}, "run_times": ["relaxations with the learned potential PET-MAD and D3(BJ) (118 atoms): 44 s on 8 vCPUs (AMD EPYC).", "r²SCAN+rVV10 relaxation in our DFT code, with the learned potential PET-MAD choosing the steps, 6 runs (118 to 123 atoms): 51 to 186 s each on 16 vCPUs (AMD EPYC).", "r²SCAN+rVV10 single point in our DFT code, with a search for lower electronic states, 10 runs (118 to 123 atoms): 113 to 649 s each on 16 vCPUs (AMD EPYC, Intel Xeon).", "search for the step's paths with the learned potential PET-MAD and D3(BJ) (123 atoms): 433 s on 16 vCPUs (Intel Xeon).", "r²SCAN+rVV10 relaxation of a molecule in our DFT code, with the learned potential PET-MAD choosing the steps (5 atoms): 17 s on 8 vCPUs (AMD EPYC).", "r²SCAN+rVV10 single point of a molecule in our DFT code, with a search for lower electronic states (5 atoms): 21 s on 8 vCPUs (AMD EPYC).", "r²SCAN+rVV10 search for saddles and their ends in our DFT code, with the learned potential PET-MAD choosing the steps (123 atoms): 9,316 s on 16 vCPUs (Intel Xeon).", "rev-vdW-DF2 single point of a molecule in our DFT code, with a search for lower electronic states (5 atoms): 11 s on 8 vCPUs (AMD EPYC).", "RPBE single point of a molecule in our DFT code, with a search for lower electronic states (5 atoms): 7 s on 8 vCPUs (AMD EPYC).", "HSE06-D3(BJ) single point of a molecule in our DFT code, with a search for lower electronic states (5 atoms): 16 s on 8 vCPUs (AMD EPYC).", "rev-vdW-DF2 single point in our DFT code, with a search for lower electronic states (118 atoms): 95 s on 16 vCPUs (AMD EPYC).", "RPBE single point in our DFT code, with a search for lower electronic states (118 atoms): 70 s on 16 vCPUs (AMD EPYC).", "HSE06-D3(BJ) single point in our DFT code, with a search for lower electronic states (118 atoms): 18 s on one H100.", "rev-vdW-DF2 single points on 3 structures in our DFT code, with a search for lower electronic states (123 atoms): 1,140 s on 16 vCPUs (Intel Xeon).", "RPBE single points on 3 structures in our DFT code, with a search for lower electronic states (123 atoms): 214 s on 16 vCPUs (AMD EPYC).", "HSE06-D3(BJ) single points on 3 structures in our DFT code, with a search for lower electronic states (123 atoms): 2,339 s on 16 vCPUs (AMD EPYC).", "r²SCAN+rVV10 force constants by finite differences in our DFT code, 4 runs (118 to 123 atoms): 555 to 1,545 s each on 16 vCPUs (AMD EPYC, Intel Xeon).", "r²SCAN+rVV10 force constants by finite differences in our DFT code (5 atoms): 58 s on 8 vCPUs (AMD EPYC)."]}